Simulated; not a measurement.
{"formula": "Y2MgZn", "space_group": "P4/mmm", "property": "relaxed structure and formation energy", "method": {"name": "r²SCAN", "program": "dft", "known_error": "On alloys and other crystals with few anions or none in our tests, it missed measured formation enthalpies by 0.05 eV per atom and volumes by 1.5% on average. Its competing phases and elements may have used any of our builds. Put on one zero, their energies agreed within 0.13 meV per atom in nine of ten, but about one magnetic run in fifty ended in another state."}, "notes": ["A learned potential took the relaxation's first steps, and DFT finished it. No distortion of lower symmetry was looked for, except any that an order of spins or orbitals brings, so the crystal may be unstable against one.", "The hull is built from a list of measured and predicted phases of these elements, in the same method. Most of those were relaxed by a learned potential and then loosely by DFT, which in a few left the potential's cell as it was.", "In our tests the cohesive energies of 22 transition metals missed by 0.4 eV per atom on average, and a compound carries its elements' errors in proportion.", "The states at the Fermi level are averaged over about 0.1 eV.", "The formation energy is relative to hcp Y (ferromagnetic in r²SCAN, unlike the real metal; the moments lower that metal by about 40 meV per Y atom), hcp Mg and hcp Zn.", "Our list of phases has no other structure of this formula, so none was compared."], "caution": "Some of these results are doubtful; see the notes after them.", "values": {"formation_energy_eV_per_atom": -0.244, "energy_above_hull_meV_per_atom": 5, "cohesive_energy_eV_per_atom": 3.1, "band_gap_eV": 0.0, "states_at_fermi_level_per_eV_per_atom": 1.0, "unenhanced_sommerfeld_coefficient_mJ_per_K2_per_mol_of_atoms": 2.37, "density_g_per_cm3": 4.41, "volume_Å3_per_atom": 25.17, "magnetic_order": "ferromagnetic", "kind_of_order_is_decided_in_this_method": false, "net_moment_μB_per_formula_unit": 0.26, "dimensions_of_bonding": 3, "is_polar": false, "nearest_neighbours_Å": {"Y–Zn": 3.08, "Y–Mg": 3.33}, "neighbours": {"Y": "4 Zn at 3.08 Å, 4 Mg at 3.33 Å and 5 Y (1 at 3.45 and 4 at 3.62 Å)", "Mg": "8 Y at 3.33 Å and 4 Mg at 3.62 Å", "Zn": "8 Y at 3.08 Å [cube]"}, "shortest_distances_of_other_pairs_Å": {"Zn–Zn": 3.62, "Mg–Zn": 3.85}, "lowest_mixture_of_other_formulas": [{"formula": "Y2Zn", "space_group": "Pnma", "share_of_atoms": 0.375, "formation_energy_eV_per_atom": -0.273, "structure_is_from": "OQMD"}, {"formula": "YMgZn", "space_group": "P-62m", "share_of_atoms": 0.375, "formation_energy_eV_per_atom": -0.317, "structure_is_from": "the Materials Project"}, {"formula": "YMg", "space_group": "Pm-3m", "share_of_atoms": 0.25, "formation_energy_eV_per_atom": -0.112, "structure_is_from": "the Materials Project"}], "energy_above_that_mixture_meV_per_atom": 5}, "structure": {"cell": {"a": 3.616, "c": 7.698}, "sites": [["Y", "2g", 0, 0, 0.2761], ["Mg", "1c", 0.5, 0.5, 0], ["Zn", "1d", 0.5, 0.5, 0.5]], "relaxed_in": "r²SCAN", "before_relaxation": {"source": "a calculated one from the Alexandria database", "space_group": "P4/mmm", "cell": {"a": 3.598, "c": 7.814}, "sites": [["Y", "2g", 0, 0, 0.2764], ["Mg", "1c", 0.5, 0.5, 0], ["Zn", "1d", 0.5, 0.5, 0.5]]}}, "notes_on_the_results": {"notes": ["The relaxed crystal is itself among the listed phases, one from Alexandria.", "The magnetic order is undecided, since a rougher run with opposed spins, which are slight within the atomic spheres, ended near or below parallel spins and wasn't followed up. DFT often gives a metal weak moments that the real one lacks, so this one's may not be real."]}, "run_times": {"relaxation_and_ground_state": ["The learned potential PET-MAD, first guess at the structure, which DFT may not use (4 atoms): 14 s on 4 vCPUs (AMD EPYC).", "r²SCAN single point, 10 runs: from 5 s (4 atoms, 432 k-points, light settings) to 43 s (4 atoms, 432 k-points, spin-polarised, light settings) on 4 vCPUs (AMD EPYC), summing to 2.4 min.", "r²SCAN relaxation, 2 runs (4 atoms, 384 k-points, spin-polarised, 5 steps): 29 to 32 s each on 4 vCPUs (AMD EPYC).", "r²SCAN relaxation (4 atoms, 1,944 k-points, spin-polarised, 6 steps): 46 s on 16 vCPUs (AMD EPYC).", "r²SCAN single point with band energies (4 atoms, 1,944 k-points, bands at 205 k-points, spin-polarised): 18 s on 16 vCPUs (AMD EPYC).", "Together these used 32 vCPU-minutes."]}}